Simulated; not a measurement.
{"formula": "Tl2HgNpCl8", "space_group": "P2/m", "property": "magnetic ordering temperature, exchange couplings and magnons", "method": {"name": "r²SCAN+U (U = 1 eV on Np) fit to collinear orders' energies, with a classical Monte Carlo", "program": "The DFT code and UppASD 6.0.2", "known_error": "Our tests had too few crystals with such spins to give its error."}, "notes": ["These values belong to the calculated collinear order, which may well not be the real one, and another order would have others.", "The couplings are from the energies of collinear orders, with the relaxed crystal held. 14 runs were made, in cells of up to 24 atoms. The k-meshes have 12 to 16 points.", "The Curie–Weiss temperature is much rougher than an ordering temperature, and can have the wrong sign where couplings compete.", "With the same couplings, quantum spins S would have mean-field and Curie–Weiss temperatures (S + 1)/S times as large as these classical ones.", "With a U the couplings and magnons may still be too strong. Classical spins order too low, which can hide that in the temperature.", "The remaining notes are on the crystal's structure and ground state.", "The ground state's moments on neptunium are the spins alone, without the orbital moments that spin–orbit coupling brings. The real moments on neptunium, and their order, may be quite different, or they may vanish.", "With spin–orbit coupling a gap in r²SCAN+U is usually too narrow, so it needn't be nearer the real one than the gap without.", "r²SCAN+U can choose the wrong magnetic order, or give one to a crystal that really has none."], "caution": "Some of these results are doubtful; see the notes after them.", "structure": {"cell": {"a": 6.71, "b": 9.091, "c": 6.68, "beta": 94.32}, "sites": [["Tl", "2i", 0, 0.2483, 0], ["Hg", "1g", 0.5, 0, 0.5], ["Np", "1h", 0.5, 0.5, 0.5], ["Cl", "2m", 0.3098, 0, 0.1962], ["Cl", "2n", 0.2796, 0.5, 0.1571], ["Cl", "4o", 0.2735, 0.291, 0.6292]], "relaxed_in": "r²SCAN+U (U = 1 eV on Np)", "starting_structure": "a calculated one from the Alexandria database"}, "values": {"curie_temperature_K": null}, "ground_state": {"method": "r²SCAN+U", "program": "dft", "energy_above_hull_meV_per_atom": 29, "magnetic_order": "ferromagnetic", "kind_of_order_is_decided_in_this_method": false}, "notes_on_the_results": {"notes": ["The fit is too poor for any of the figures below to be given as a value. Such a misfit comes from couplings of more than two spins, from orbitals that are filled differently in different orders, or from longer couplings than could be fitted.", "They are fitted to E = −Σ J e·e over pairs of unit vectors, so a positive J favours parallel spins. There are 4 couplings, out to 9.1 Å, which take in those of longer bonds. Of the couplings, 1 is too small to tell from none, and taken as none. The fit misses the energies by 0.00 meV per spin, where those energies span 0.06 meV per spin. The spins are Np 3.0 μB, by the orders' net moments. Spin–orbit coupling is left out, and the functional describes the f moments of Np badly, so what follows may be far from the truth.", "The chief couplings in meV, each with the first atom's number of such neighbours: Np–Np −0.01 (2 at 6.68 Å), −0.02 (2 at 9.10 Å), 0.00 (2 at 9.10 Å).", "All of one atom's couplings add up to: Np −0.06 meV.", "Cooled in UppASD, the model ends in another collinear order, 0.06 meV per spin below this order. In that state the Np–Np pairs at 6.68 Å that are parallel in this order have a mean cosine of −1.00, and the Np–Np pairs at 9.10 Å that are parallel in this order have a mean cosine of −1.00.", "In a classical Monte Carlo (UppASD) the cooled state orders at 0.15 K, against 0.22 K in mean field. That state isn't the collinear order that was calculated. The order's stiffness depends on distant couplings, which stand in for all longer ones, so the Monte Carlo's figure is rough. The Curie–Weiss temperature is −0.22 K for these classical spins.", "The remaining notes are on the crystal's structure and ground state.", "The magnetic order is undecided, since the lowest states are too close to rank with confidence."]}, "run_times": {"this_property": ["r²SCAN+U single point, 14 runs (24 atoms, spin-polarised): from 18 s (12 k-points) to 83 s (16 k-points) on 16 vCPUs, summing to 10 min.", "UppASD, classical Heisenberg Monte Carlo temperature scan with the model's ground state (1 spin and 3 couplings per cell, supercells of some thousands of spins): 24 s on 16 vCPUs (AMD EPYC).", "Together these used 2.8 vCPU-hours."]}}